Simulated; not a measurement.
{"formula": "CaAu4Al3", "space_group": "P4/mmm", "property": "Bader charges", "method": {"name": "r²SCAN, with Bader's analysis of the density", "program": "our DFT code", "known_error": "In our tests on over 100 crystals, our DFT code's and VASP's mean charges of an element differed by 0.01 e in the median, and by about 0.3 e at most, in perchlorates, where our DFT code's match a calculation with all the electrons."}, "notes": ["Sites are numbered by element in the order of the structure's list, and are given only where an element's atoms differ by 0.05 e or more.", "A Bader charge is not an oxidation state: in a salt it's usually smaller, and in an alloy it also counts how the atoms share the space.", "Our own script averages the atoms' charges, and gives any maximum of the density on a bond between two like atoms of a non-metal or metalloid to those atoms.", "Electrons between the atoms, as in an electride, count as an atom's unless the density has a maximum there.", "The values leave out spin–orbit coupling."], "values": {"mean_charges_e": {"Ca": 1.45, "Au": -1.43, "Al": 1.43}, "charges_of_unlike_sites_e": {"Al1": 1.92, "Al2": 1.18}, "mean_basin_volumes_Å3": {"Ca": 14.4, "Au": 27.6, "Al": 10.7}}, "structure": {"cell": {"a": 4.396, "c": 8.127}, "sites": [["Ca", "1a", 0, 0, 0], ["Au", "4i", 0, 0.5, 0.3189], ["Al", "1b", 0, 0, 0.5], ["Al", "2h", 0.5, 0.5, 0.1599]], "relaxed_in": "r²SCAN", "starting_structure": "a calculated one from the Alexandria database"}, "ground_state": {"method": "r²SCAN", "program": "our DFT code", "energy_above_hull_meV_per_atom": 111, "magnetic_order": "none"}, "run_times": {"this_property": ["Our DFT code, r²SCAN single point with Bader charges (8 atoms, 576 k-points): 47 s on 4 vCPUs (Intel Xeon)."]}}